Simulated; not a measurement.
{"formula": "Sb2Po2Se", "space_group": "R-3m", "property": "Mössbauer parameters", "of": {"nucleus": "121Sb"}, "method": {"name": "r²SCAN+rVV10", "program": "dft", "known_error": "These runs use's own PAW data, which differ from the ground state's."}, "notes": ["The parameters are for atoms at rest. Velocities are for the γ ray of 37.13 keV. The coupling is eQVzz, for the ground level's tabulated quadrupole moment Q of −543 mb (Stone, IAEA, INDC(NDS)-0833, 2021).", "Spin–orbit coupling is left out, which can move the gradients at and beside Sb and Po. In our tests it moved some heavy elements' by next to nothing, and Bi's in Bi₂Se₃ by over half.", "The remaining notes are on the crystal's structure and ground state.", "Nearly all the compounds of Po from which the hull is built are copies of like elements' compounds, so a missing competing phase is likelier than usual."], "caution": "The crystal's structure or ground state is in some doubt; see the notes after the results.", "structure": {"cell": {"a": 4.275, "c": 30.493}, "sites": [["Sb", "6c", 0, 0, 0.3906], ["Po", "6c", 0, 0, 0.2167], ["Se", "3a", 0, 0, 0]], "relaxed_in": "r²SCAN+rVV10", "starting_structure": "a guess, made by putting other elements into another crystal's structure, with its cell estimated from like compounds, by learned potentials and a fit to DFT's volumes"}, "values": {"sites": {"Sb": {"isomer_shift_mm_per_s": -6.12, "quadrupole_coupling_mm_per_s": 0.12, "Vzz_1e21_V_per_m2": -0.27, "asymmetry": 0, "Vzz_axis": "along c"}}}, "ground_state": {"method": "r²SCAN+rVV10", "program": "dft", "energy_above_hull_meV_per_atom": 0, "magnetic_order": "none"}, "notes_on_the_results": {"notes": ["By Löwdin's projections in the DFT code, Sb's valence shell holds 1.93 s and 2.73 p electrons, of which the p orbital along the axis of Vzz holds 0.91 electrons, and the two across it 0.91 each on average. These counts move charge from anions to cations, so they compare only between sites with like neighbours, and to about 0.03 electron. In our tests an imbalance of under 0.2 electron followed the gradient poorly. In a few test crystals an s electron was worth about −19 mm/s of shift, and a p electron +1.", "The isomer shift is against InSb, from the density at the nucleus by a straight line that is fitted to the measured shifts of 16 sites. How well it ranks similar crystals hasn't been tested.", "The remaining notes are on the crystal's structure and ground state.", "The ground state's bands, in r²SCAN+rVV10, touch or overlap only slightly, and that functional can close a real gap."]}, "run_times": {"this_property": ["r²SCAN+rVV10 single point with electric field gradients (5 atoms, 2,700 k-points): 91 s on 4 vCPUs (Intel Xeon).", "r²SCAN+rVV10 single point with electric field gradients on a coarser k-mesh as a check (5 atoms, 1,350 k-points): 25 s on 4 vCPUs (Intel Xeon).", "r²SCAN+rVV10 single point (5 atoms, 338 k-points): 27 s on 4 vCPUs (Intel Xeon).", "Together these used 9.5 vCPU-minutes."]}}